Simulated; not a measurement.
{"formula": "LaRu2", "space_group": "Fd-3m", "property": "phonon-limited electrical resistivity", "method": {"name": "An attempt at harmonic phonons and their coupling to the electrons by linear response in r²SCAN, without spin–orbit coupling", "program": "dft", "known_error": "In our tests, several metals that have been made had an imaginary phonon in PBEsol, and of the 48 that didn't, three had one in r²SCAN."}, "notes": ["The run wasn't on the structure given, but on the one to which it relaxes again in r²SCAN without moments.", "The remaining notes are on the crystal's structure and ground state.", "A real form can lie above another if it is made at high pressure or temperature. DFT can also misrank two forms, as r²SCAN puts rutile above anatase, and hcp Co above bcc."], "caution": "The crystal's structure or ground state is in some doubt; see the notes after the results.", "structure": {"origin_choice": 2, "cell": {"a": 7.69}, "sites": [["La", "8a", 0.125, 0.125, 0.125], ["Ru", "16d", 0.5, 0.5, 0.5]], "relaxed_in": "r²SCAN", "starting_structure": "a measured one from the Crystallography Open Database"}, "values": {"resistivity_300K_microohm_cm": null}, "ground_state": {"method": "r²SCAN", "program": "dft", "energy_above_hull_meV_per_atom": 62, "magnetic_order": "antiferromagnetic", "kind_of_order_is_decided_in_this_method": false}, "notes_on_the_results": {"notes": ["No value is given. The ground state has moments, which a run in PBEsol didn't keep, and this calculation is of the crystal without them.", "In r²SCAN it has an imaginary harmonic phonon, of 9.1i meV at Γ. The crystal may distort, or be held by its atoms' own motion, or the functional may be wrong. Over the three modes of that frequency, Ru has 93% of the atoms' mean square displacement. Of the mean square motion between Ru and its nearest neighbours (Ru), 50% is along the bonds and the rest across them.", "The remaining notes are on the crystal's structure and ground state.", "Another structure of this formula, one built by analogy with a form of LaOs₂, in space group P6_3/mmc, lies 25 meV per atom below the crystal.", "The magnetic order is undecided, since the lowest states are too close to rank with confidence. DFT often gives a metal weak moments that the real one lacks, so this one's may not be real.", "In its magnetic order, a distortion strains the crystal by up to 2.2%, which is averaged out in the structure that is given.", "The ground state leaves out spin–orbit coupling, which is strong on Ru, and can change or remove the moments, and with them the order and any gap."]}, "run_times": {"this_property": ["r²SCAN single point, 2 runs (6 atoms): 4 s (9×9×9 k-mesh) and 6 s (5×5×5 k-mesh) on 4 vCPUs (AMD EPYC).", "r²SCAN relaxation (6 atoms, 7×7×7 k-mesh, 4 steps): 7 s on 4 vCPUs (AMD EPYC).", "r²SCAN DFPT electron–phonon coupling with its ground state, Boltzmann resistivity and Eliashberg equations, stopped early after an imaginary phonon (6 atoms, 432 k-points, 16-point q-mesh): 74 s on 16 vCPUs (AMD EPYC).", "Together these used 21 vCPU-minutes."]}}